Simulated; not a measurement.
{"formula": "CuCo4GaSe8", "space_group": "F-43m", "property": "band gap", "method": {"name": "HSE06, without phonons or spin–orbit coupling, but for the values that name the coupling", "program": "dft", "known_error": "In our tests on eight compounds of Cr, Fe, Co or Ni without moments, HSE06's gap was always wider than the measured one, by 0.5 to 2.3 eV, about as much as it lay above plain r²SCAN's."}, "notes": ["If this gap lies between the filled and the empty d levels of Co, HSE06 may overstate it, since in pyrite it sets such levels over 1 eV farther apart than GW does (Zhang and Jiang, 2021, Front. Chem. 9, 747972).", "The change that spin–orbit coupling makes to the gap is from HSE06 made self-consistent with it."], "structure": {"cell": {"a": 10.076}, "sites": [["Cu", "4a", 0, 0, 0], ["Co", "16e", 0.6278, 0.6278, 0.6278], ["Ga", "4c", 0.25, 0.25, 0.25], ["Se", "16e", 0.3888, 0.3888, 0.3888], ["Se", "16e", 0.8617, 0.8617, 0.8617]], "relaxed_in": "r²SCAN", "starting_structure": "a guess, made by putting other elements into another crystal's structure, and relaxing or resizing it with learned potentials"}, "values": {"band_gap_eV": 0.95, "gap_type": "indirect", "valence_top_at": "Γ", "conduction_bottom_at": "X", "least_direct_gap_eV": 1.5, "least_direct_gap_at": "Γ", "band_gap_with_spin_orbit_eV": 0.8, "least_direct_gap_with_spin_orbit_eV": 1.35}, "ground_state": {"method": "r²SCAN", "program": "dft", "energy_above_hull_meV_per_atom": 8, "band_gap_eV": 0.42, "magnetic_order": "none"}, "run_times": {"this_property": ["HSE06 single point with band energies (14 atoms, 4×4×4 k-mesh, bands at 2 k-points): 78 s on 16 vCPUs (AMD EPYC).", "HSE06 single point (14 atoms, 4×4×4 k-mesh): 50 s on 16 vCPUs (AMD EPYC).", "r²SCAN+SOC single point with band energies (14 atoms, 4×4×4 k-mesh, with a search for the band edges over many further k-points): 20 s on 16 vCPUs (AMD EPYC).", "HSE06+SOC single point with band energies (14 atoms, 4×4×4 k-mesh, bands at 1 k-point): 5.8 min on 32 vCPUs (AMD EPYC).", "Together these used 3.7 vCPU-hours."]}}